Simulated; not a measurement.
{"series": "A free film of non-polar orthorhombic (Pbcn) ZrO2 with (111) faces, 5 layers of cations thick, at its crystal's own lattice, with both faces ended alike", "what_changes": "the ending", "about": "These values are gathered from the members' own records, and the series may have further members that aren't given here. A pair of members is compared in the methods that have both. The methods disagree on it if two put it in opposite orders, each by more than any stated margin, and it's otherwise too close to tell if one is within that margin. Signs are counted likewise. A percentage is null where the mean size is within the margin. Agreement between methods doesn't show that they're right.", "quantities": [{"quantity": "the film's gap, in eV", "methods_and_checks": [{"for": ["bare"], "about": "Single points, in VASP unless another code is named, on r²SCAN+rVV10 structures that the learned potential PET-MAD searched, at 0 K with static nuclei. One-shot HSE06 is HSE06's energy and levels on r²SCAN+rVV10's orbitals, without self-consistency. The crystals' ionisation energies in HSE06, one-shot or self-consistent, against 9 from photoemission on oxides and GaN: 7% off on average (our mark is 10%), and 3 are too large in size; the changes between them are 71% off (mark 50%), and 24 of 27 go the right way. This missed our marks. A search with twice the effort, from another seed, found a lower form, by over 0.02 J/m², in 0 of 40 bare films that keep their phase. The largest gain was 0.00 J/m², or 0% of their mean surface energy. The records give the forms so found, but a film with no such start may have missed as much. One-shot gaps are wider than self-consistent ones by 10% in TiO2, 32% in CeO2, and within 5% of them in our other compounds that had both."}, {"for": ["2 × (H2O taken up) on each face", "4 × (H2O taken up) on each face", "1 × (HF taken up) on each face", "2 × (O replaced by NH) on each face"], "about": "Single points, in VASP unless another code is named, on r²SCAN+rVV10 structures that the learned potential PET-MAD searched, at 0 K with static nuclei. One-shot HSE06 is HSE06's energy and levels on r²SCAN+rVV10's orbitals, without self-consistency. The crystals' ionisation energies in HSE06, one-shot or self-consistent, against 9 from photoemission on oxides and GaN: 7% off on average (our mark is 10%), and 3 are too large in size; the changes between them are 71% off (mark 50%), and 24 of 27 go the right way. This missed our marks. A search with twice the effort, from another seed, found a lower form, by over 0.02 J/m², in 3 of 34 films with an ending or moved ions that keep their phase. The largest gain was 0.09 J/m², or 8% of their mean surface energy. The records give the forms so found, but a film with no such start may have missed as much. With hydrogen on the faces, the levels depend on which of several nearly tied arrangements is lowest. In 33 of our first 94 watered films with several forms, those within 0.1 eV of each other differed by over 0.5 eV in the vacuum's step, and by up to 1.9 eV, or 30% of an ionisation energy. One-shot gaps are wider than self-consistent ones by 10% in TiO2, 32% in CeO2, and within 5% of them in our other compounds that had both."}, {"for": ["2 × (O replaced by 2 F) on each face"], "about": "Single points, in VASP unless another code is named, on r²SCAN+rVV10 structures that the learned potential PET-MAD searched, at 0 K with static nuclei. One-shot HSE06 is HSE06's energy and levels on r²SCAN+rVV10's orbitals, without self-consistency. The crystals' ionisation energies in HSE06, one-shot or self-consistent, against 9 from photoemission on oxides and GaN: 7% off on average (our mark is 10%), and 3 are too large in size; the changes between them are 71% off (mark 50%), and 24 of 27 go the right way. This missed our marks. A search with twice the effort, from another seed, found a lower form, by over 0.02 J/m², in 3 of 34 films with an ending or moved ions that keep their phase. The largest gain was 0.09 J/m², or 8% of their mean surface energy. The records give the forms so found, but a film with no such start may have missed as much. One-shot gaps are wider than self-consistent ones by 10% in TiO2, 32% in CeO2, and within 5% of them in our other compounds that had both."}], "members": [{"member": "bare", "note": "A film that we count as having left this phase is 0.29 J/m² lower in r²SCAN+rVV10. ZrO2's free Pbcn crystal isn't quite a minimum in r²SCAN+rVV10. Any faces with which it leaves its phase are passed over, so its faces needn't be those that it has at other thicknesses.", "r²SCAN+rVV10": 4.47, "one-shot HSE06": 5.68}, {"member": "2 × (H2O taken up) on each face", "note": "A film that we count as having left this phase is 0.24 J/m² lower in r²SCAN+rVV10. ZrO2's free Pbcn crystal isn't quite a minimum in r²SCAN+rVV10. Any faces with which it leaves its phase are passed over, so its faces needn't be those that it has at other thicknesses. The bare film that its change counts from is only metastable, 0.29 J/m² over one that has left the phase, in r²SCAN+rVV10.", "r²SCAN+rVV10": 4.89, "one-shot HSE06": 6.12}, {"member": "4 × (H2O taken up) on each face", "note": "A film that we count as having left this phase is 0.17 J/m² lower in r²SCAN+rVV10. ZrO2's free Pbcn crystal isn't quite a minimum in r²SCAN+rVV10. Any faces with which it leaves its phase are passed over, so its faces needn't be those that it has at other thicknesses. The bare film that its change counts from is only metastable, 0.29 J/m² over one that has left the phase, in r²SCAN+rVV10. Some of its molecules are on no cation, and its levels depend on how those are turned, so they aren't compared."}, {"member": "1 × (HF taken up) on each face", "note": "A film that we count as having left this phase is 0.21 J/m² lower in r²SCAN+rVV10. ZrO2's free Pbcn crystal isn't quite a minimum in r²SCAN+rVV10. Any faces with which it leaves its phase are passed over, so its faces needn't be those that it has at other thicknesses. The bare film that its change counts from is only metastable, 0.29 J/m² over one that has left the phase, in r²SCAN+rVV10.", "r²SCAN+rVV10": 4.27, "one-shot HSE06": 5.54}, {"member": "2 × (O replaced by 2 F) on each face", "note": "ZrO2's free Pbcn crystal isn't quite a minimum in r²SCAN+rVV10. The bare film that its change counts from is only metastable, 0.29 J/m² over one that has left the phase, in r²SCAN+rVV10.", "r²SCAN+rVV10": 5.02, "one-shot HSE06": 6.24}, {"member": "2 × (O replaced by NH) on each face", "note": "A film that we count as having left this phase is 0.30 J/m² lower in r²SCAN+rVV10. ZrO2's free Pbcn crystal isn't quite a minimum in r²SCAN+rVV10. Any faces with which it leaves its phase are passed over, so its faces needn't be those that it has at other thicknesses. It may be partway to the tetragonal (P4₂/nmc) phase, whose crystal, turned and evenly strained, fits its middle better than its own does: the atoms are a root-mean-square 0.21 Å off, against 0.24. The bare film that its change counts from is only metastable, 0.29 J/m² over one that has left the phase, in r²SCAN+rVV10.", "r²SCAN+rVV10": 3.86, "one-shot HSE06": 4.86}], "agreement": {"margin": 0.05, "one-shot HSE06 against r²SCAN+rVV10": {"on_each_member's_sign": {"agree": 5, "disagree": 0}, "on_each_pair's_order": {"agree": 10, "disagree": 0}, "mean_difference": 1.19, "mean_absolute_difference_as_percent_of_the_mean_size": 26.3, "mean_absolute_difference_in_changes_between_members_as_percent_of_their_mean_size": 19.0}}}, {"quantity": "the crystal's ionisation energy through the film's faces, as their mean, in eV", "methods_and_checks": [{"for": ["bare"], "about": "Single points, in VASP unless another code is named, on r²SCAN+rVV10 structures that the learned potential PET-MAD searched, at 0 K with static nuclei. One-shot HSE06 is HSE06's energy and levels on r²SCAN+rVV10's orbitals, without self-consistency. The crystals' ionisation energies in HSE06, one-shot or self-consistent, against 9 from photoemission on oxides and GaN: 7% off on average (our mark is 10%), and 3 are too large in size; the changes between them are 71% off (mark 50%), and 24 of 27 go the right way. This missed our marks. A search with twice the effort, from another seed, found a lower form, by over 0.02 J/m², in 0 of 40 bare films that keep their phase. The largest gain was 0.00 J/m², or 0% of their mean surface energy. The records give the forms so found, but a film with no such start may have missed as much. One-shot gaps are wider than self-consistent ones by 10% in TiO2, 32% in CeO2, and within 5% of them in our other compounds that had both."}, {"for": ["2 × (H2O taken up) on each face", "4 × (H2O taken up) on each face", "1 × (HF taken up) on each face", "2 × (O replaced by NH) on each face"], "about": "Single points, in VASP unless another code is named, on r²SCAN+rVV10 structures that the learned potential PET-MAD searched, at 0 K with static nuclei. One-shot HSE06 is HSE06's energy and levels on r²SCAN+rVV10's orbitals, without self-consistency. The crystals' ionisation energies in HSE06, one-shot or self-consistent, against 9 from photoemission on oxides and GaN: 7% off on average (our mark is 10%), and 3 are too large in size; the changes between them are 71% off (mark 50%), and 24 of 27 go the right way. This missed our marks. A search with twice the effort, from another seed, found a lower form, by over 0.02 J/m², in 3 of 34 films with an ending or moved ions that keep their phase. The largest gain was 0.09 J/m², or 8% of their mean surface energy. The records give the forms so found, but a film with no such start may have missed as much. With hydrogen on the faces, the levels depend on which of several nearly tied arrangements is lowest. In 33 of our first 94 watered films with several forms, those within 0.1 eV of each other differed by over 0.5 eV in the vacuum's step, and by up to 1.9 eV, or 30% of an ionisation energy. One-shot gaps are wider than self-consistent ones by 10% in TiO2, 32% in CeO2, and within 5% of them in our other compounds that had both."}, {"for": ["2 × (O replaced by 2 F) on each face"], "about": "Single points, in VASP unless another code is named, on r²SCAN+rVV10 structures that the learned potential PET-MAD searched, at 0 K with static nuclei. One-shot HSE06 is HSE06's energy and levels on r²SCAN+rVV10's orbitals, without self-consistency. The crystals' ionisation energies in HSE06, one-shot or self-consistent, against 9 from photoemission on oxides and GaN: 7% off on average (our mark is 10%), and 3 are too large in size; the changes between them are 71% off (mark 50%), and 24 of 27 go the right way. This missed our marks. A search with twice the effort, from another seed, found a lower form, by over 0.02 J/m², in 3 of 34 films with an ending or moved ions that keep their phase. The largest gain was 0.09 J/m², or 8% of their mean surface energy. The records give the forms so found, but a film with no such start may have missed as much. One-shot gaps are wider than self-consistent ones by 10% in TiO2, 32% in CeO2, and within 5% of them in our other compounds that had both."}], "members": [{"member": "bare", "note": "A film that we count as having left this phase is 0.29 J/m² lower in r²SCAN+rVV10. ZrO2's free Pbcn crystal isn't quite a minimum in r²SCAN+rVV10. Any faces with which it leaves its phase are passed over, so its faces needn't be those that it has at other thicknesses.", "r²SCAN+rVV10": 7.53, "one-shot HSE06": 8.28}, {"member": "2 × (H2O taken up) on each face", "note": "A film that we count as having left this phase is 0.24 J/m² lower in r²SCAN+rVV10. ZrO2's free Pbcn crystal isn't quite a minimum in r²SCAN+rVV10. Any faces with which it leaves its phase are passed over, so its faces needn't be those that it has at other thicknesses. The bare film that its change counts from is only metastable, 0.29 J/m² over one that has left the phase, in r²SCAN+rVV10.", "r²SCAN+rVV10": 7.61, "one-shot HSE06": 8.36}, {"member": "4 × (H2O taken up) on each face", "note": "A film that we count as having left this phase is 0.17 J/m² lower in r²SCAN+rVV10. ZrO2's free Pbcn crystal isn't quite a minimum in r²SCAN+rVV10. Any faces with which it leaves its phase are passed over, so its faces needn't be those that it has at other thicknesses. The bare film that its change counts from is only metastable, 0.29 J/m² over one that has left the phase, in r²SCAN+rVV10. Some of its molecules are on no cation, and its levels depend on how those are turned, so they aren't compared."}, {"member": "1 × (HF taken up) on each face", "note": "A film that we count as having left this phase is 0.21 J/m² lower in r²SCAN+rVV10. ZrO2's free Pbcn crystal isn't quite a minimum in r²SCAN+rVV10. Any faces with which it leaves its phase are passed over, so its faces needn't be those that it has at other thicknesses. The bare film that its change counts from is only metastable, 0.29 J/m² over one that has left the phase, in r²SCAN+rVV10.", "r²SCAN+rVV10": 7.58, "one-shot HSE06": 8.33}, {"member": "2 × (O replaced by 2 F) on each face", "note": "ZrO2's free Pbcn crystal isn't quite a minimum in r²SCAN+rVV10. The bare film that its change counts from is only metastable, 0.29 J/m² over one that has left the phase, in r²SCAN+rVV10.", "r²SCAN+rVV10": 8.98, "one-shot HSE06": 9.73}, {"member": "2 × (O replaced by NH) on each face", "note": "A film that we count as having left this phase is 0.30 J/m² lower in r²SCAN+rVV10. ZrO2's free Pbcn crystal isn't quite a minimum in r²SCAN+rVV10. Any faces with which it leaves its phase are passed over, so its faces needn't be those that it has at other thicknesses. It may be partway to the tetragonal (P4₂/nmc) phase, whose crystal, turned and evenly strained, fits its middle better than its own does: the atoms are a root-mean-square 0.21 Å off, against 0.24. The bare film that its change counts from is only metastable, 0.29 J/m² over one that has left the phase, in r²SCAN+rVV10.", "r²SCAN+rVV10": 6.89, "one-shot HSE06": 7.64}], "agreement": {"margin": 0.05, "one-shot HSE06 against r²SCAN+rVV10": {"on_each_member's_sign": {"agree": 5, "disagree": 0}, "on_each_pair's_order": {"agree": 8, "disagree": 0, "too_close_to_tell": 2}, "mean_difference": 0.75, "mean_absolute_difference_as_percent_of_the_mean_size": 9.7, "mean_absolute_difference_in_changes_between_members_as_percent_of_their_mean_size": 0.0}}}, {"quantity": "the mean surface stress, in N/m", "methods_and_checks": [{"for": ["bare"], "about": "Single points, in VASP unless another code is named, on r²SCAN+rVV10 structures that the learned potential PET-MAD searched, at 0 K with static nuclei. One-shot HSE06 is HSE06's energy and levels on r²SCAN+rVV10's orbitals, without self-consistency. It hasn't been checked against measurements. A search with twice the effort, from another seed, found a lower form, by over 0.02 J/m², in 0 of 40 bare films that keep their phase. The largest gain was 0.00 J/m², or 0% of their mean surface energy. The records give the forms so found, but a film with no such start may have missed as much."}, {"for": ["2 × (H2O taken up) on each face", "4 × (H2O taken up) on each face", "1 × (HF taken up) on each face", "2 × (O replaced by 2 F) on each face", "2 × (O replaced by NH) on each face"], "about": "Single points, in VASP unless another code is named, on r²SCAN+rVV10 structures that the learned potential PET-MAD searched, at 0 K with static nuclei. One-shot HSE06 is HSE06's energy and levels on r²SCAN+rVV10's orbitals, without self-consistency. It hasn't been checked against measurements. A search with twice the effort, from another seed, found a lower form, by over 0.02 J/m², in 3 of 34 films with an ending or moved ions that keep their phase. The largest gain was 0.09 J/m², or 8% of their mean surface energy. The records give the forms so found, but a film with no such start may have missed as much."}], "members": [{"member": "bare", "note": "A film that we count as having left this phase is 0.29 J/m² lower in r²SCAN+rVV10. ZrO2's free Pbcn crystal isn't quite a minimum in r²SCAN+rVV10. Any faces with which it leaves its phase are passed over, so its faces needn't be those that it has at other thicknesses.", "r²SCAN+rVV10": 1.9}, {"member": "2 × (H2O taken up) on each face", "note": "A film that we count as having left this phase is 0.24 J/m² lower in r²SCAN+rVV10. ZrO2's free Pbcn crystal isn't quite a minimum in r²SCAN+rVV10. Any faces with which it leaves its phase are passed over, so its faces needn't be those that it has at other thicknesses. The bare film that its change counts from is only metastable, 0.29 J/m² over one that has left the phase, in r²SCAN+rVV10.", "r²SCAN+rVV10": 0.63}, {"member": "4 × (H2O taken up) on each face", "note": "A film that we count as having left this phase is 0.17 J/m² lower in r²SCAN+rVV10. ZrO2's free Pbcn crystal isn't quite a minimum in r²SCAN+rVV10. Any faces with which it leaves its phase are passed over, so its faces needn't be those that it has at other thicknesses. The bare film that its change counts from is only metastable, 0.29 J/m² over one that has left the phase, in r²SCAN+rVV10. Some of its molecules are on no cation, and its levels depend on how those are turned, so they aren't compared.", "r²SCAN+rVV10": 0.4}, {"member": "1 × (HF taken up) on each face", "note": "A film that we count as having left this phase is 0.21 J/m² lower in r²SCAN+rVV10. ZrO2's free Pbcn crystal isn't quite a minimum in r²SCAN+rVV10. Any faces with which it leaves its phase are passed over, so its faces needn't be those that it has at other thicknesses. The bare film that its change counts from is only metastable, 0.29 J/m² over one that has left the phase, in r²SCAN+rVV10.", "r²SCAN+rVV10": 3.64}, {"member": "2 × (O replaced by 2 F) on each face", "note": "ZrO2's free Pbcn crystal isn't quite a minimum in r²SCAN+rVV10. The bare film that its change counts from is only metastable, 0.29 J/m² over one that has left the phase, in r²SCAN+rVV10.", "r²SCAN+rVV10": 0.93}, {"member": "2 × (O replaced by NH) on each face", "note": "A film that we count as having left this phase is 0.30 J/m² lower in r²SCAN+rVV10. ZrO2's free Pbcn crystal isn't quite a minimum in r²SCAN+rVV10. Any faces with which it leaves its phase are passed over, so its faces needn't be those that it has at other thicknesses. It may be partway to the tetragonal (P4₂/nmc) phase, whose crystal, turned and evenly strained, fits its middle better than its own does: the atoms are a root-mean-square 0.21 Å off, against 0.24. The bare film that its change counts from is only metastable, 0.29 J/m² over one that has left the phase, in r²SCAN+rVV10.", "r²SCAN+rVV10": 4.4}]}, {"quantity": "the mean surface energy of its two faces, against free H2O at 0 K, in J/m²", "methods_and_checks": ["Single points, in VASP unless another code is named, on r²SCAN+rVV10 structures that the learned potential PET-MAD searched, at 0 K with static nuclei. One-shot HSE06 is HSE06's energy and levels on r²SCAN+rVV10's orbitals, without self-consistency. r²SCAN+rVV10's adsorption energies of water, with no vibrations, against 10 heats measured on oxides' powders: 39% off on average (our mark is 25%), and 10 are too large in size; the changes between them are 59% off (mark 50%), and 26 of 33 go the right way. This missed our marks. r²SCAN+rVV10's adsorption energies of water and ammonia, with no vibrations, against 6 from thermal desorption off single faces of TiO2 and MgO: 24% off on average (our mark is 25%), and 5 are too large in size; the changes between them are 40% off (mark 50%), and 6 of 6 go the right way. This met our marks. r²SCAN+rVV10's surface energies with water, against 7 measured on powders: 62% off on average (our mark is 25%), and 0 are too large in size; the changes between them are 92% off (mark 50%), and 13 of 17 go the right way. This missed our marks. A search with twice the effort, from another seed, found a lower form, by over 0.02 J/m², in 3 of 34 films with an ending or moved ions that keep their phase. The largest gain was 0.09 J/m², or 8% of their mean surface energy. The records give the forms so found, but a film with no such start may have missed as much."], "members": [{"member": "2 × (H2O taken up) on each face", "note": "A film that we count as having left this phase is 0.24 J/m² lower in r²SCAN+rVV10. ZrO2's free Pbcn crystal isn't quite a minimum in r²SCAN+rVV10. Any faces with which it leaves its phase are passed over, so its faces needn't be those that it has at other thicknesses. The bare film that its change counts from is only metastable, 0.29 J/m² over one that has left the phase, in r²SCAN+rVV10.", "r²SCAN+rVV10": 0.352, "r²SCAN": 0.229, "PBEsol": 0.157, "LDA": 0.103, "one-shot HSE06": 0.22}, {"member": "4 × (H2O taken up) on each face", "note": "A film that we count as having left this phase is 0.17 J/m² lower in r²SCAN+rVV10. ZrO2's free Pbcn crystal isn't quite a minimum in r²SCAN+rVV10. Any faces with which it leaves its phase are passed over, so its faces needn't be those that it has at other thicknesses. The bare film that its change counts from is only metastable, 0.29 J/m² over one that has left the phase, in r²SCAN+rVV10. Some of its molecules are on no cation, and its levels depend on how those are turned, so they aren't compared.", "r²SCAN+rVV10": -0.301, "r²SCAN": -0.334, "PBEsol": -0.38, "LDA": -0.645, "one-shot HSE06": -0.241}], "agreement": {"margin": 0.02, "all methods": {"on_each_member's_sign": {"agree": 2, "disagree": 0}, "on_each_pair's_order": {"agree": 1, "disagree": 0}}, "r²SCAN against r²SCAN+rVV10": {"on_each_member's_sign": {"agree": 2, "disagree": 0}, "on_each_pair's_order": {"agree": 1, "disagree": 0}, "mean_difference": -0.078, "mean_absolute_difference_as_percent_of_the_mean_size": 23.9, "mean_absolute_difference_in_changes_between_members_as_percent_of_their_mean_size": 13.8}, "PBEsol against r²SCAN+rVV10": {"on_each_member's_sign": {"agree": 2, "disagree": 0}, "on_each_pair's_order": {"agree": 1, "disagree": 0}, "mean_difference": -0.137, "mean_absolute_difference_as_percent_of_the_mean_size": 42.0, "mean_absolute_difference_in_changes_between_members_as_percent_of_their_mean_size": 17.8}, "LDA against r²SCAN+rVV10": {"on_each_member's_sign": {"agree": 2, "disagree": 0}, "on_each_pair's_order": {"agree": 1, "disagree": 0}, "mean_difference": -0.296, "mean_absolute_difference_as_percent_of_the_mean_size": 90.8, "mean_absolute_difference_in_changes_between_members_as_percent_of_their_mean_size": 14.5}, "one-shot HSE06 against r²SCAN+rVV10": {"on_each_member's_sign": {"agree": 2, "disagree": 0}, "on_each_pair's_order": {"agree": 1, "disagree": 0}, "mean_difference": -0.036, "mean_absolute_difference_as_percent_of_the_mean_size": 29.4, "mean_absolute_difference_in_changes_between_members_as_percent_of_their_mean_size": 29.4}}}, {"quantity": "the film's energy over the compound's usual crystal, against free H2O at 0 K, in meV per cation", "methods_and_checks": ["Single points, in VASP unless another code is named, on r²SCAN+rVV10 structures that the learned potential PET-MAD searched, at 0 K with static nuclei. One-shot HSE06 is HSE06's energy and levels on r²SCAN+rVV10's orbitals, without self-consistency. r²SCAN+rVV10's adsorption energies of water, with no vibrations, against 10 heats measured on oxides' powders: 39% off on average (our mark is 25%), and 10 are too large in size; the changes between them are 59% off (mark 50%), and 26 of 33 go the right way. This missed our marks. r²SCAN+rVV10's adsorption energies of water and ammonia, with no vibrations, against 6 from thermal desorption off single faces of TiO2 and MgO: 24% off on average (our mark is 25%), and 5 are too large in size; the changes between them are 40% off (mark 50%), and 6 of 6 go the right way. This met our marks. r²SCAN+rVV10's surface energies with water, against 7 measured on powders: 62% off on average (our mark is 25%), and 0 are too large in size; the changes between them are 92% off (mark 50%), and 13 of 17 go the right way. This missed our marks. A search with twice the effort, from another seed, found a lower form, by over 0.02 J/m², in 3 of 34 films with an ending or moved ions that keep their phase. The largest gain was 0.09 J/m², or 8% of their mean surface energy. The records give the forms so found, but a film with no such start may have missed as much."], "members": [{"member": "2 × (H2O taken up) on each face", "note": "A film that we count as having left this phase is 0.24 J/m² lower in r²SCAN+rVV10. ZrO2's free Pbcn crystal isn't quite a minimum in r²SCAN+rVV10. Any faces with which it leaves its phase are passed over, so its faces needn't be those that it has at other thicknesses. The bare film that its change counts from is only metastable, 0.29 J/m² over one that has left the phase, in r²SCAN+rVV10.", "r²SCAN+rVV10": 248.5, "r²SCAN": 194.9, "PBEsol": 206.6, "LDA": 229.0, "one-shot HSE06": 174.8}, {"member": "4 × (H2O taken up) on each face", "note": "A film that we count as having left this phase is 0.17 J/m² lower in r²SCAN+rVV10. ZrO2's free Pbcn crystal isn't quite a minimum in r²SCAN+rVV10. Any faces with which it leaves its phase are passed over, so its faces needn't be those that it has at other thicknesses. The bare film that its change counts from is only metastable, 0.29 J/m² over one that has left the phase, in r²SCAN+rVV10. Some of its molecules are on no cation, and its levels depend on how those are turned, so they aren't compared.", "r²SCAN+rVV10": 52.0, "r²SCAN": 25.4, "PBEsol": 45.1, "LDA": 4.1, "one-shot HSE06": 36.1}], "agreement": {"margin": 3.0, "all methods": {"on_each_member's_sign": {"agree": 2, "disagree": 0}, "on_each_pair's_order": {"agree": 1, "disagree": 0}}, "r²SCAN against r²SCAN+rVV10": {"on_each_member's_sign": {"agree": 2, "disagree": 0}, "on_each_pair's_order": {"agree": 1, "disagree": 0}, "mean_difference": -40.1, "mean_absolute_difference_as_percent_of_the_mean_size": 26.7, "mean_absolute_difference_in_changes_between_members_as_percent_of_their_mean_size": 13.7}, "PBEsol against r²SCAN+rVV10": {"on_each_member's_sign": {"agree": 2, "disagree": 0}, "on_each_pair's_order": {"agree": 1, "disagree": 0}, "mean_difference": -24.4, "mean_absolute_difference_as_percent_of_the_mean_size": 16.2, "mean_absolute_difference_in_changes_between_members_as_percent_of_their_mean_size": 17.8}, "LDA against r²SCAN+rVV10": {"on_each_member's_sign": {"agree": 2, "disagree": 0}, "on_each_pair's_order": {"agree": 1, "disagree": 0}, "mean_difference": -33.7, "mean_absolute_difference_as_percent_of_the_mean_size": 22.4, "mean_absolute_difference_in_changes_between_members_as_percent_of_their_mean_size": 14.5}, "one-shot HSE06 against r²SCAN+rVV10": {"on_each_member's_sign": {"agree": 2, "disagree": 0}, "on_each_pair's_order": {"agree": 1, "disagree": 0}, "mean_difference": -44.8, "mean_absolute_difference_as_percent_of_the_mean_size": 29.8, "mean_absolute_difference_in_changes_between_members_as_percent_of_their_mean_size": 29.4}}}, {"quantity": "the energy of the change from the bare film, against free H2O at 0 K, in eV for each (H2O taken up)", "methods_and_checks": ["Single points, in VASP unless another code is named, on r²SCAN+rVV10 structures that the learned potential PET-MAD searched, at 0 K with static nuclei. One-shot HSE06 is HSE06's energy and levels on r²SCAN+rVV10's orbitals, without self-consistency. r²SCAN+rVV10's adsorption energies of water, with no vibrations, against 10 heats measured on oxides' powders: 39% off on average (our mark is 25%), and 10 are too large in size; the changes between them are 59% off (mark 50%), and 26 of 33 go the right way. This missed our marks. r²SCAN+rVV10's adsorption energies of water and ammonia, with no vibrations, against 6 from thermal desorption off single faces of TiO2 and MgO: 24% off on average (our mark is 25%), and 5 are too large in size; the changes between them are 40% off (mark 50%), and 6 of 6 go the right way. This met our marks. r²SCAN+rVV10's surface energies with water, against 7 measured on powders: 62% off on average (our mark is 25%), and 0 are too large in size; the changes between them are 92% off (mark 50%), and 13 of 17 go the right way. This missed our marks. A search with twice the effort, from another seed, found a lower form, by over 0.02 J/m², in 3 of 34 films with an ending or moved ions that keep their phase. The largest gain was 0.09 J/m², or 8% of their mean surface energy. The records give the forms so found, but a film with no such start may have missed as much."], "members": [{"member": "2 × (H2O taken up) on each face", "note": "A film that we count as having left this phase is 0.24 J/m² lower in r²SCAN+rVV10. ZrO2's free Pbcn crystal isn't quite a minimum in r²SCAN+rVV10. Any faces with which it leaves its phase are passed over, so its faces needn't be those that it has at other thicknesses. The bare film that its change counts from is only metastable, 0.29 J/m² over one that has left the phase, in r²SCAN+rVV10.", "r²SCAN+rVV10": -1.778, "r²SCAN": -1.645, "PBEsol": -1.631, "LDA": -2.032, "one-shot HSE06": -1.504}, {"member": "4 × (H2O taken up) on each face", "note": "A film that we count as having left this phase is 0.17 J/m² lower in r²SCAN+rVV10. ZrO2's free Pbcn crystal isn't quite a minimum in r²SCAN+rVV10. Any faces with which it leaves its phase are passed over, so its faces needn't be those that it has at other thicknesses. The bare film that its change counts from is only metastable, 0.29 J/m² over one that has left the phase, in r²SCAN+rVV10. Some of its molecules are on no cation, and its levels depend on how those are turned, so they aren't compared.", "r²SCAN+rVV10": -1.38, "r²SCAN": -1.246, "PBEsol": -1.219, "LDA": -1.579, "one-shot HSE06": -1.098}], "agreement": {"margin": 0.03, "all methods": {"on_each_member's_sign": {"agree": 2, "disagree": 0}, "on_each_pair's_order": {"agree": 1, "disagree": 0}}, "r²SCAN against r²SCAN+rVV10": {"on_each_member's_sign": {"agree": 2, "disagree": 0}, "on_each_pair's_order": {"agree": 1, "disagree": 0}, "mean_difference": 0.133, "mean_absolute_difference_as_percent_of_the_mean_size": 8.5, "mean_absolute_difference_in_changes_between_members_as_percent_of_their_mean_size": 0.3}, "PBEsol against r²SCAN+rVV10": {"on_each_member's_sign": {"agree": 2, "disagree": 0}, "on_each_pair's_order": {"agree": 1, "disagree": 0}, "mean_difference": 0.154, "mean_absolute_difference_as_percent_of_the_mean_size": 9.8, "mean_absolute_difference_in_changes_between_members_as_percent_of_their_mean_size": 3.5}, "LDA against r²SCAN+rVV10": {"on_each_member's_sign": {"agree": 2, "disagree": 0}, "on_each_pair's_order": {"agree": 1, "disagree": 0}, "mean_difference": -0.227, "mean_absolute_difference_as_percent_of_the_mean_size": 14.3, "mean_absolute_difference_in_changes_between_members_as_percent_of_their_mean_size": 13.8}, "one-shot HSE06 against r²SCAN+rVV10": {"on_each_member's_sign": {"agree": 2, "disagree": 0}, "on_each_pair's_order": {"agree": 1, "disagree": 0}, "mean_difference": 0.278, "mean_absolute_difference_as_percent_of_the_mean_size": 17.6, "mean_absolute_difference_in_changes_between_members_as_percent_of_their_mean_size": 2.0}}}]}